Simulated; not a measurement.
{"film": "amorphous In₂O₃", "defect": "one added H", "method": "Plane-wave PAW DFT in VASP 6.6.1, with the potentials In_d, Ga_d_GW, Zn, O and H, at 450 eV, in a periodic amorphous cell of about 72 metal atoms, made self-consistent at the one k-point (¼, ¼, ¼). Each run begins with a rough one in PBEsol, which in a charged cell gives a BRMIX warning, as it starts from neutral atoms. Every run is a single point at a structure that r²SCAN relaxed in our DFT code, in a cell that a learned potential had quenched. A defect's structure is a minimum from a search about one site. It needn't be the lowest there, nor its charge the stable one. The cell has one defect for about 100 O, and a uniform background cancels any charge. Its O are matched to the perfect film's by the least movement, which also names any vacant site, and a distance from the defect is from the nearest of that site and its H. The O K edge is the absorption of X-rays by one O's 1s electron, in the dipole approximation, as the mean of three polarisations. The cell is made self-consistent, without spin, with a whole 1s electron or half of one taken from that O and from the cell, in the meta-GGA r²SCAN or LAK. With that density held, the empty levels are found at four special k-points. A line's energy is its level, plus the cost in total energy of the whole hole in the same functional, plus one constant for each method, which puts crystalline ZnO's highest peak at 537.6 eV, the median of seven published spectra, which span 1.1 eV. Lines are Gaussians, 1 eV wide at half height, and there are no vibrations or excitations of a second electron. Everything is for 528 to 548 eV. The edge is where the cross-section first reaches 0.25 Mb, the mean energy is weighted by it, and a peak is a maximum that stands out by 3% of the highest. An initial-state shift is the depth of r²SCAN's 1s level with no hole, less the mean in the perfect cell. For that, the levels of the half of the atoms that lie furthest from the defect are aligned with the perfect cell's. The O is the hydroxyl's, or at a vacancy the one within 4 Å whose level the vacancy changes most, up or down. It's compared with the O at the same site of the perfect film. A film's spectrum would be the mean over all its O. The initial-state shifts aren't corrected for the charged defect's periodic images or background. In, Ga and Zn count as bonded to O within 2.65, 2.35 and 2.5 Å, and to H within 2.45, 2.2 and 2.25, and H to O within 1.3.", "film's_making": "The film is modelled by 7 cubic, periodic and stoichiometric cells of 180 atoms, with no surface and no hydrogen of their own. A learned potential cooled each from a melt, at 30 K/ps from 1,900 to 700 K, at no pressure. Most compositions were cooled more slowly, but those like this one then tend to crystallise. 5 more of this film's cells were dropped for beginning to crystallise. r²SCAN relaxed the cells to zero pressure, though a cube keeps a shear stress of about 1 GPa, and aged them: it put a vacancy (neutral, and +2) or a proton at each O, or a hydride beside each metal atom, relaxed, undid that and relaxed again, and kept any form that was over 0.04 eV lower with no O–O or metal–metal bond. A wider search can still find lower ones. A sputtered or ALD film isn't made so, and its structure may differ.", "known_errors": "At three sites in r²SCAN with a whole hole, a 3×3×3 mesh in place of the four k-points changed the cross-section by 1% on average, and moved the edge and peaks by at most 0.1 eV, though a faint peak can come or go. No larger cell was tried, and no second code has repeated a spectrum.", "lab_check": "Six measured peaks of crystalline β-Ga₂O₃, In₂O₃ and Mg(OH)₂ were compared with our nearest ones. On the scale that we had fixed beforehand, from the highest peaks of ZnO and MgO, r²SCAN's with a whole hole were 1.0 eV off on average, or 30% of the peaks' spacing, which misses our bar of 15%. That matched different peaks of MgO, so after seeing the spectra we set the scale here on ZnO alone. On it the miss is 0.5 eV (15%) with a whole hole in either functional, which is no fresh test. Half a hole does as well on the oxides, but gives no separate first peak in the hydroxide. The heights weren't checked, and we found no measured spectrum of a film like these or of a defect.", "series": "O K edges: added H atoms in amorphous In₂O₃", "cell": {"name": "cell 4, site 116", "atoms_with_no_defect": "In72 O108", "side_Å": 13.44, "film's_density_g/cm³": 6.77}, "charge": "+1", "hydrogen_is": "a hydroxyl", "atoms_within_4_Å_of_the_defect_or_described_below,_by_their_numbers_in_this_cell,_xyz_in_Å": "H 180: 0.00 0.00 0.00; O 133: -0.70 -0.49 -0.46; O 114: 1.47 1.79 0.25; O 172: 2.07 -1.40 -0.40; O 77: 0.85 -0.31 2.50; In 14: 0.52 -2.01 -1.75; In 41: 2.41 0.16 1.26; In 39: -1.87 -1.88 0.70; O 93: -1.77 1.46 1.50; In 12: -2.52 0.87 -0.97; In 56: -0.27 2.78 0.77; O 72: -1.33 2.51 -1.05; O 158: -0.40 -0.75 -3.20; In 49: -0.77 0.68 3.21; O 100: -0.54 -3.34 -0.37; O 97: -3.37 -0.89 -0.34; O 116: -1.57 -1.48 2.76; O 106: 1.49 1.81 -2.88; In 4: 2.83 2.38 -1.22; In 38: -0.36 2.71 -2.80; In 51: 0.44 -2.25 3.27", "O": "atom 133", "is": "a hydroxyl's O", "neighbours_(and_how_many_O_each_metal_has)": "In at 2.16 Å (5 O), In at 2.33 Å (5 O), In at 2.34 Å (6 O); H at 0.967 Å", "from_the_defect_Å": 0.97, "in_the_perfect_film": "In at 2.06 Å (5 O), In at 2.15 Å (6 O), In at 2.17 Å (5 O)", "moved_from_there_Å": 0.06, "initial-state_shift_in_r²SCAN_eV": 0.7, "of_which_the_change_from_the_perfect_film_eV": 1.63, "absorption_in_the_perfect_film": {"cross-section_in_Mb_at_every_0.5_eV_from_528_eV": {"r²SCAN, whole hole": "0.00 0.00 0.01 0.04 0.09 0.20 0.39 0.58 0.68 0.71 0.69 0.58 0.48 0.43 0.51 0.58 0.66 0.77 0.80 0.78 0.77 0.66 0.57 0.54 0.49 0.42 0.42 0.46 0.46 0.44 0.44 0.45 0.44 0.41 0.37 0.34 0.35 0.37 0.35 0.34 0.34", "r²SCAN, half a hole": "0.00 0.01 0.03 0.07 0.14 0.27 0.45 0.60 0.72 0.80 0.78 0.66 0.51 0.50 0.54 0.63 0.79 0.89 0.88 0.90 0.87 0.78 0.77 0.75 0.61 0.52 0.53 0.57 0.56 0.54 0.53 0.53 0.51 0.47 0.42 0.42 0.43 0.41 0.39 0.39 0.40", "LAK, whole hole": "0.00 0.00 0.01 0.04 0.10 0.21 0.39 0.57 0.64 0.69 0.68 0.58 0.50 0.46 0.51 0.58 0.66 0.76 0.77 0.74 0.71 0.61 0.54 0.51 0.47 0.41 0.41 0.45 0.46 0.45 0.45 0.45 0.43 0.40 0.36 0.34 0.35 0.36 0.34 0.33 0.33"}, "peaks_in_eV_(and_Mb)": {"r²SCAN, whole hole": "532.6 (0.72), 536.8 (0.80), 541.7 (0.47), 546.5 (0.37)", "r²SCAN, half a hole": "532.7 (0.80), 537.6 (0.91), 541.6 (0.57)", "LAK, whole hole": "532.7 (0.70), 536.8 (0.78), 541.8 (0.47)"}, "edge_eV": {"r²SCAN, whole hole": 530.65, "r²SCAN, half a hole": 530.44, "LAK, whole hole": 530.63}, "mean_energy_eV": {"r²SCAN, whole hole": 538.35, "r²SCAN, half a hole": 538.42, "LAK, whole hole": 538.34}}, "absorption_with_the_defect": {"cross-section_in_Mb_at_every_0.5_eV_from_528_eV": {"r²SCAN, whole hole": "0.00 0.00 0.00 0.00 0.00 0.00 0.00 0.01 0.03 0.09 0.20 0.38 0.64 0.90 1.12 1.22 1.14 0.83 0.64 0.79 0.90 0.91 0.95 0.81 0.65 0.57 0.49 0.46 0.46 0.42 0.38 0.39 0.41 0.41 0.41 0.42 0.43 0.43 0.42 0.40 0.40", "r²SCAN, half a hole": "0.00 0.00 0.00 0.00 0.00 0.00 0.01 0.02 0.05 0.11 0.23 0.38 0.51 0.61 0.69 0.75 0.82 0.80 0.80 0.88 1.00 1.22 1.28 1.07 0.90 0.76 0.69 0.68 0.61 0.51 0.48 0.50 0.51 0.49 0.48 0.47 0.49 0.49 0.47 0.46 0.46", "LAK, whole hole": "0.00 0.00 0.00 0.00 0.00 0.00 0.00 0.01 0.03 0.08 0.18 0.36 0.64 0.96 1.22 1.29 1.13 0.84 0.61 0.69 0.83 0.85 0.91 0.83 0.65 0.55 0.47 0.44 0.44 0.41 0.37 0.37 0.40 0.41 0.42 0.43 0.43 0.43 0.40 0.39 0.39"}, "peaks_in_eV_(and_Mb)": {"r²SCAN, whole hole": "535.5 (1.23), 538.9 (0.95)", "r²SCAN, half a hole": "538.8 (1.30)", "LAK, whole hole": "535.4 (1.30), 539.0 (0.91), 546.2 (0.43)"}, "edge_eV": {"r²SCAN, whole hole": 533.17, "r²SCAN, half a hole": 533.08, "LAK, whole hole": 533.24}, "mean_energy_eV": {"r²SCAN, whole hole": 539.26, "r²SCAN, half a hole": 539.84, "LAK, whole hole": 539.23}}, "change_from_the_perfect_film_eV": {"edge": {"r²SCAN, whole hole": 2.52, "r²SCAN, half a hole": 2.64, "LAK, whole hole": 2.61}, "mean energy": {"r²SCAN, whole hole": 0.91, "r²SCAN, half a hole": 1.42, "LAK, whole hole": 0.89}}, "run_times": ["r²SCAN ground state, with core levels and field gradients, in VASP, 2 runs (180 to 181 atoms): 574 to 721 s each on 16 vCPUs (AMD EPYC).", "r²SCAN single point with a core hole, and its absorption at that density, in VASP, 2 runs (180 to 181 atoms): 1,679 to 1,789 s each on 16 vCPUs (Intel Xeon).", "r²SCAN single point with half a core hole, and its absorption at that density, in VASP, 2 runs (180 to 181 atoms): 2,013 to 2,474 s each on 16 vCPUs (AMD EPYC, Intel Xeon).", "LAK single point with a core hole, and its absorption at that density, in VASP, 2 runs (180 to 181 atoms): 1,830 to 2,691 s each on 16 vCPUs (AMD EPYC, Intel Xeon).", "LAK ground state, with core levels and field gradients, in VASP, 2 runs (180 to 181 atoms): 839 to 908 s each on 16 vCPUs (AMD EPYC)."]}